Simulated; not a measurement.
{"formula": "Li3BS3", "space_group": "Pnma", "property": "band gap under pressure", "method": {"name": "r²SCAN, from cells of slightly less and more volume with the shape and atoms relaxed, at 0 K", "program": "our DFT code", "known_error": "In our tests of r²SCAN on nine mostly stiff crystals without moments, the gap's dE/d ln V was on average 1.0 eV from the measured one and its dE/dP 7 meV per GPa, though a soft crystal's error per GPa can be many times that."}, "notes": ["The remaining notes are on the crystal's structure and ground state.", "The gap in r²SCAN is typically 20 to 30% too narrow, by our tests."], "caution": "Some of these results are doubtful; see the notes after them.", "structure": {"cell": {"a": 8.117, "b": 10.099, "c": 6.164}, "sites": [["Li", "4c", 0.0045, 0.25, 0.0479], ["Li", "8d", 0.17, 0.5095, 0.6039], ["B", "4c", 0.3809, 0.25, 0.8824], ["S", "4c", 0.2976, 0.25, 0.1584], ["S", "8d", 0.078, 0.5939, 0.2417]], "relaxed_in": "r²SCAN", "starting_structure": "a measured one from the Crystallography Open Database"}, "values": {"gap_slope_with_pressure_meV_per_GPa": -34.7, "gap_slope_with_log_volume_eV": 0.97, "least_direct_gap_slope_with_log_volume_eV": 1.17, "hydrostatic_bulk_modulus_GPa": 28.1}, "ground_state": {"method": "r²SCAN", "program": "our DFT code", "energy_above_hull_meV_per_atom": 0, "band_gap_eV": 3.47, "magnetic_order": "none"}, "notes_on_the_results": {"notes": ["With 2% less and more volume (steps of 0.02 in ln V), and the shape and atoms relaxed, the pressure changes by +0.58 and −0.54 GPa, which is a bulk modulus of 28.1 GPa. Each 1% of volume changes a by 0.35%, b by 0.31% and c by 0.34%.", "The r²SCAN gap changes by −21 meV when squeezed and by +18 meV when stretched, so dE/d ln V is 0.97 eV and dE/dP is −34.7 meV per GPa.", "The least direct gap changes by −25 meV when squeezed and by +22 meV when stretched, so its dE/d ln V is 1.17 eV and its dE/dP is −41.5 meV per GPa.", "A slope of under 1 eV in the volume is within the method's error, so even its sign is unsure.", "The remaining notes are on the crystal's structure and ground state.", "Only estimates put some other structures of this formula higher, so one may still be lower. They rest partly on a stored DFT result in ABINIT's r²SCAN, shifted by a fit to the scale of our DFT code's r²SCAN, and partly on a structure that a learned potential relaxed, and DFT didn't."]}, "run_times": {"this_property": ["Our DFT code, r²SCAN relaxation in a fixed cell, 8 runs (28 atoms, 72 k-points): from 10 s (1 step) to 21 s (4 steps) on 16 vCPUs (AMD EPYC), summing to 2.1 min.", "Our DFT code, r²SCAN single point with band energies, 3 runs (28 atoms, 24 k-points, bands at 55 k-points): 10 to 14 s each on 16 vCPUs (AMD EPYC), summing to 37 s.", "Together these used 44 vCPU-minutes."]}}